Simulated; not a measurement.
{"formula": "Y2SiO5", "space_group": "C2/c", "property": "point defect", "of": {"defect": "O vacancy", "site": ["O", "8f", 0.0898, 0.4978, 0.1415]}, "method": {"name": "HSE06 supercell at one k-point, with the atoms relaxed from where r²SCAN left them after a search in PBEsol, and corrected for its size, with r²SCAN's changes of energy in a larger supercell of 192 atoms", "program": "VASP 6.6.1, with our DFT code for the band gap and the permittivities, and pydefect 0.10.1 for the correction", "known_error": "Seven anion vacancies' levels were 0.5 eV from measured ones on average; those tests had no larger supercell and no relaxation in the hybrid."}, "notes": ["An element's sites are numbered in the order in which the structure lists them.", "The remaining notes are on the crystal's structure and ground state.", "The gap in r²SCAN is typically 20 to 30% too narrow, by our tests."], "caution": "Some of these results are doubtful; see the notes after them.", "values": {"host_band_gap_eV": 6.5, "stable_charges": [2, 0, -1], "further_charges_may_be_stable": true, "transition_levels": [{"charges": "+2/0", "above_valence_band_eV": 3.71, "below_conduction_band_eV": 2.79}, {"charges": "0/-1", "above_valence_band_eV": 6.14, "below_conduction_band_eV": 0.36}]}, "structure": {"cell": {"a": 14.431, "b": 6.739, "c": 10.426, "beta": 122.2}, "sites": [["Y", "8f", 0.0367, 0.2446, 0.4653], ["Y", "8f", 0.1416, 0.1234, 0.8352], ["Si", "8f", 0.1814, 0.4094, 0.3075], ["O", "8f", 0.0178, 0.0954, 0.8974], ["O", "8f", 0.0898, 0.4978, 0.1415], ["O", "8f", 0.1191, 0.2133, 0.3206], ["O", "8f", 0.2036, 0.1466, 0.6751], ["O", "8f", 0.2005, 0.4319, 0.9371]], "relaxed_in": "r²SCAN", "starting_structure": "a measured one from the Crystallography Open Database"}, "ground_state": {"method": "r²SCAN", "program": "our DFT code", "energy_above_hull_meV_per_atom": 0, "magnetic_order": "none"}, "notes_on_the_results": {"notes": ["Charges from +2 to −2 were calculated, in a supercell of 96 atoms whose images lie 10.4 Å apart. There, at one mean-value k-point, away from Γ, VASP relaxed 35 defect structures with PBEsol, and then, with r²SCAN, the best at each charge that the defect held. A relaxation stops, often at its first step in the second functional, once it is predicted to gain under 4 meV more in the first or 8 meV in the second, and that gain is counted. One that runs out of steps may have up to 50 meV left. The size correction (after Kumagai and Oba) uses a static permittivity of 10.0 to 12.0 by axis. Each of three sites of O had its own search through the charges. The numbers here are for the site O2, on which the defect costs least in r²SCAN, to within 0.1 eV, in mid-gap. Of the five sites that O has, only three were calculated.", "VASP then relaxed the perfect cell and five of the defect's structures in HSE06, on the same lattice. The perfect cell's atoms moved by up to 0.06 Å, which gained 0.08 eV, and the defect's structures were given the same moves beforehand. The valence-band top is the perfect cell's highest level, moved by r²SCAN's step from its k-point to the true top. The gap of 6.50 eV is HSE06's by our DFT code on r²SCAN's structure, less the 0.01 eV by which relaxing narrowed it at the cell's k-point.", "With r²SCAN, VASP also relaxed the states that are stable or nearly so in a larger supercell, of 192 atoms whose images lie 13.5 Å apart, and corrected them likewise. That changed their energies by +0.07 eV at +2, +0.02 eV at +1, 0.00 eV at 0, +0.01 eV at −1 and +0.05 eV at −2. HSE06 wasn't run in that cell, and its energies at those charges are given the same changes.", "As the Fermi level rises through the gap, the defect's charge goes from +2 to 0, then −1. (+2/0) lies 3.71 eV above the valence-band top and 2.79 eV below the conduction-band bottom. It takes more than one electron at once (negative U), and there the charge +1 lies 0.48 eV higher. (0/−1) lies 6.14 eV above the valence-band top and 0.36 eV below the conduction-band bottom.", "Counting from the valence-band top, the study from r²SCAN's energies, in HSE06's gap of 6.51 eV on r²SCAN's structure, has (+2/0) at 3.62 eV; (0/−1) at 6.05 eV; (−1/−2) at 6.46 eV.", "At a charge of +2, its nearest Si (at first 1.63 Å away) moves about 0.9 Å outwards. At a charge of 0, its nearest Si (at first 1.63 Å away) moves about 0.2 Å inwards. At a charge of −1, with one unpaired electron and 51% of the atoms' spin on two Y, its nearest Si (at first 1.63 Å away) moves about 0.2 Å inwards.", "The defect's own relaxation in HSE06 gained 0.04 eV at +2, 0.01 eV at +1, 0.02 eV at 0, 0.02 eV at −1 and 0.04 eV at −2.", "The following capture's numbers are only for information, and aren't settled, since one of its two states isn't counted as stable. At a charge of +1 the defect can capture an electron from the conduction-band bottom, which frees 3.27 eV. The atoms then move, by 2.7 amu^½ Å in mass-weighted distance, and give 1.45 eV to phonons, so the emission peaks at 1.82 eV. Of that relaxation, 0.39 eV is the correction for the cell's size, mostly for the ions' polarisation beyond it. The motion and its forces are only those within the cell. By the forces that set off that motion, the phonons' mean energy is 68 meV, and so the Huang–Rhys factor is 21. That makes the band 0.74 eV wide at half its height in the cold, and 0.80 eV at 300 K. The two states' parabolas cross 0.57 eV up, which is the classical barrier to capture without light. Any error in HSE06's gap passes into these energies. This capture is at the level (+1/0), 3.23 eV above the valence-band top and 3.27 eV below the conduction-band bottom. That isn't among the levels above, since the state at a charge of +1 misses being stable by 0.48 eV where it comes nearest. In that state, with one unpaired electron and 49% of the atoms' spin on one Si and one O, its nearest Si (at first 1.63 Å away) moves by under 0.05 Å on average.", "The levels on the other sites are only for information, and are from r²SCAN's energies in the first supercell, counted from HSE06's valence-band top. On O1 it costs 0.17 eV more in mid-gap, and has (+2/+1) at 3.55 eV; (+1/0) at 4.59 eV; (0/−1) at 6.16 eV. On O3 it costs 0.68 eV more in mid-gap, and has (+2/0) at 3.39 eV; (0/−1) at 5.89 eV; (−1/−4) at 6.43 eV. Another site is within 0.1 eV of the cheapest somewhere in the gap, and its donor and deepest levels may differ from the reported site's by over 0.25 eV, so the real crystal may have both sites' levels.", "HSE06 often makes so wide a gap too narrow, by a few tenths of an eV or, in the widest, by over 2 eV, so levels may lie further from one edge or both than is given, and one just inside the true gap may be missed."]}, "run_times": {"this_property": ["Our DFT code, r²SCAN single point (32 atoms, 30 k-points): 17 s on 4 vCPUs (Intel Xeon 6975P-C).", "Our DFT code, HSE06 single point with band energies (32 atoms, 16 k-points, bands at 4 k-points): 2.1 min on 16 vCPUs (AMD EPYC).", "Our DFT code, r²SCAN single point with band energies (32 atoms, 60 k-points, bands at 4 k-points): 10 s on 16 vCPUs (AMD EPYC).", "Our DFT code, r²SCAN DFPT Γ-point phonons, permittivity and Born charges with their ground state (32 atoms, 30 k-points, further k-points of its own for the field's response): 86 s on 16 vCPUs (AMD EPYC).", "pydefect, finite-size charge corrections, 53 runs: 2 to 5 s each on 4 vCPUs, summing to 2.1 min.", "Its runs, timed or not, include those on the perfect crystal, and the semilocal search for the defect's structures."]}}